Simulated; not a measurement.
{"formula": "Ca5P9", "space_group": "Fdd2", "property": "electric field gradients and quadrupole couplings", "method": {"name": "r²SCAN", "program": "dft", "known_error": "In our tests on 74 crystals, 83 quadrupole couplings of various elements lay typically 10% from the measured ones, and within 25% four times in five, though small ones can be far off."}, "notes": ["The gradients are for atoms at rest. Vzz is the tensor's principal value of largest size. A coupling is the size of eQVzz/h, for the isotope's tabulated quadrupole moment Q (Stone, IAEA, INDC(NDS)-0833, 2021). A site's number counts its element's sites in the structure's order."], "caution": "Some of these results are doubtful; see the notes after them.", "structure": {"cell": {"a": 14.539, "b": 17.279, "c": 9.719}, "sites": [["Ca", "8a", 0, 0, 0], ["Ca", "16b", 0.0135, 0.1095, 0.3556], ["Ca", "16b", 0.0259, 0.189, 0.7769], ["P", "8a", 0, 0, 0.5754], ["P", "16b", 0.0325, 0.3291, 0.5943], ["P", "16b", 0.1072, 0.2391, 0.4848], ["P", "16b", 0.1107, 0.0383, 0.7106], ["P", "16b", 0.1156, 0.1748, 0.0525]], "relaxed_in": "r²SCAN", "starting_structure": "a guess, made by putting other elements into another crystal's structure, and relaxing or resizing it with learned potentials"}, "values": {"sites": {"Ca1": {"Vzz_1e21_V_per_m2": 2.01, "asymmetry": 0.87, "Vzz_axis": "at 82° to its shortest bond (to P)", "isotope": "43Ca", "quadrupole_coupling_size_MHz": 1.98, "highest_NQR_line_MHz": 0.39}, "Ca2": {"Vzz_1e21_V_per_m2": -1.23, "asymmetry": 0.87, "Vzz_axis": "along b", "isotope": "43Ca", "quadrupole_coupling_size_MHz": 1.22, "highest_NQR_line_MHz": 0.24}, "Ca3": {"Vzz_1e21_V_per_m2": 1.55, "asymmetry": 0.99, "isotope": "43Ca", "quadrupole_coupling_size_MHz": 1.53, "highest_NQR_line_MHz": 0.294}, "P1": {"Vzz_1e21_V_per_m2": -10.1, "asymmetry": 0.73}, "P2": {"Vzz_1e21_V_per_m2": 8.02, "asymmetry": 0.71}, "P3": {"Vzz_1e21_V_per_m2": 10.4, "asymmetry": 0.28}, "P4": {"Vzz_1e21_V_per_m2": -9.14, "asymmetry": 0.9}, "P5": {"Vzz_1e21_V_per_m2": 8.09, "asymmetry": 0.69}}}, "ground_state": {"method": "r²SCAN", "program": "dft", "energy_above_hull_meV_per_atom": 99, "magnetic_order": "none"}, "notes_on_the_results": {"notes": ["At P1, P2, P3, P4 and P5, a coarser mesh of k-points may change the gradient by up to a quarter, or by 0.04 × 10²¹ V/m² where it is small.", "Where the asymmetry is near 1, Vzz's sign and axis say little.", "The remaining notes are on the crystal's structure and ground state.", "The ground state's Fermi level lies about 0.5 eV below a gap of about 0.5 eV, with 2 holes between them for every 28 atoms."]}, "run_times": {"this_property": ["r²SCAN single point with electric field gradients, 2 runs (28 atoms): 16 s (105 k-points) and 30 s (189 k-points) on 16 vCPUs (AMD EPYC)."]}}